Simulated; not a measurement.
{"formula": "Pb5Cu2(CO3)(SO4)3(OH)6", "space_group": "Pmn2_1", "property": "electric field gradients and quadrupole couplings", "method": {"name": "r²SCAN+U+rVV10 (U = 3 eV on Cu)", "program": "dft", "known_error": "In our tests on 74 crystals, none a known magnet or with a U, 83 quadrupole couplings lay typically 10% from the measured ones, but small ones can be far off, and in four salts with nearly degenerate d orbitals Fe's Mössbauer splittings were mostly 1.6 to 3 times too large."}, "notes": ["The gradients are for atoms at rest. Vzz is the tensor's principal value of largest size. A coupling is the size of eQVzz/h, for the isotope's tabulated quadrupole moment Q (Stone, IAEA, INDC(NDS)-0833, 2021). A site's number counts its element's sites in the structure's order.", "Spin–orbit coupling is left out, which can move the gradients at and beside Pb. In our tests it moved some heavy elements' by next to nothing, and Bi's in Bi₂Se₃ by over half.", "We haven't compared a gradient at Pb1, Pb2 and Pb3 with measurement, so the known error doesn't cover it.", "The gradients are those of the magnetic state, whose order, uneven filling of the orbitals or slight distortion can give a site a gradient or an asymmetry that the structure's symmetry forbids. Where it makes a site's atoms differ, the largest is given. An NQR line leaves out the hyperfine field of that order, which would split it.", "Our tests had no ²H. Where water or a CH₃, NH₃ or NH₄ group turns, a measured coupling is an average, and can be far smaller.", "The remaining notes are on the crystal's structure and ground state.", "In our tests on ten oxides and oxychlorides of divalent Cu, the gap in r²SCAN with a U missed measured ones by 0.4 eV on average, and was from 1.0 too narrow to 0.4 too wide.", "r²SCAN+U+rVV10 can choose the wrong magnetic order, or give one to a crystal that really has none.", "Where Cu is beyond divalent, the gap and the moments can be false: r²SCAN with a U gave both to LaCuO₃, whose films are paramagnetic metals (Wang et al., arXiv:2504.07369, 2025)."], "caution": "Some of these results are doubtful; see the notes after them.", "values": {"sites": {"Pb1": {"Vzz_1e21_V_per_m2": 15.4, "asymmetry": 0.8}, "Pb2": {"Vzz_1e21_V_per_m2": -30.2, "asymmetry": 0.27}, "Pb3": {"Vzz_1e21_V_per_m2": -30.9, "asymmetry": 0.24}, "Cu": {"Vzz_1e21_V_per_m2": -16.3, "asymmetry": 0.08, "Vzz_axis": "at 87° to its shortest bond (to O)", "isotope": "63Cu", "quadrupole_coupling_size_MHz": 86.5, "highest_NQR_line_MHz": 43.3}, "H1": {"Vzz_1e21_V_per_m2": 3.65, "asymmetry": 0.01, "isotope": "2H", "quadrupole_coupling_size_MHz": 0.252, "highest_NQR_line_MHz": 0.19}, "H2": {"Vzz_1e21_V_per_m2": 3.87, "asymmetry": 0.02, "isotope": "2H", "quadrupole_coupling_size_MHz": 0.267, "highest_NQR_line_MHz": 0.202}, "H3": {"Vzz_1e21_V_per_m2": 3.72, "asymmetry": 0.03, "isotope": "2H", "quadrupole_coupling_size_MHz": 0.257, "highest_NQR_line_MHz": 0.195}, "C": {"Vzz_1e21_V_per_m2": 2.85, "asymmetry": 0.05}, "S1": {"Vzz_1e21_V_per_m2": 1.11, "asymmetry": 0.38, "isotope": "33S", "quadrupole_coupling_size_MHz": 1.86, "highest_NQR_line_MHz": 0.952}, "S2": {"Vzz_1e21_V_per_m2": 0.69, "asymmetry": 1.0, "isotope": "33S", "quadrupole_coupling_size_MHz": 1.16, "highest_NQR_line_MHz": 0.667}, "O1": {"Vzz_1e21_V_per_m2": -13.6, "asymmetry": 0.84, "isotope": "17O", "quadrupole_coupling_size_MHz": 8.39, "highest_NQR_line_MHz": 2.28}, "O2": {"Vzz_1e21_V_per_m2": 13.7, "asymmetry": 0.1, "isotope": "17O", "quadrupole_coupling_size_MHz": 8.45, "highest_NQR_line_MHz": 2.53}, "O3": {"Vzz_1e21_V_per_m2": 13.2, "asymmetry": 0.02, "isotope": "17O", "quadrupole_coupling_size_MHz": 8.2, "highest_NQR_line_MHz": 2.46}, "O4": {"Vzz_1e21_V_per_m2": 11.6, "asymmetry": 0.55, "isotope": "17O", "quadrupole_coupling_size_MHz": 7.2, "highest_NQR_line_MHz": 2.05}, "O5": {"Vzz_1e21_V_per_m2": 13.4, "asymmetry": 0.07, "isotope": "17O", "quadrupole_coupling_size_MHz": 8.32, "highest_NQR_line_MHz": 2.49}, "O6": {"Vzz_1e21_V_per_m2": 13.0, "asymmetry": 0.2, "isotope": "17O", "quadrupole_coupling_size_MHz": 8.06, "highest_NQR_line_MHz": 2.4}, "O7": {"Vzz_1e21_V_per_m2": 13.0, "asymmetry": 0.06, "isotope": "17O", "quadrupole_coupling_size_MHz": 8.02, "highest_NQR_line_MHz": 2.41}, "O8": {"Vzz_1e21_V_per_m2": 8.67, "asymmetry": 0.31, "isotope": "17O", "quadrupole_coupling_size_MHz": 5.36, "highest_NQR_line_MHz": 1.58}, "O9": {"Vzz_1e21_V_per_m2": 9.38, "asymmetry": 0.22, "isotope": "17O", "quadrupole_coupling_size_MHz": 5.81, "highest_NQR_line_MHz": 1.73}, "O10": {"Vzz_1e21_V_per_m2": 13.0, "asymmetry": 0.13, "isotope": "17O", "quadrupole_coupling_size_MHz": 8.08, "highest_NQR_line_MHz": 2.42}, "O11": {"Vzz_1e21_V_per_m2": 13.1, "asymmetry": 0.06, "isotope": "17O", "quadrupole_coupling_size_MHz": 8.09, "highest_NQR_line_MHz": 2.43}, "O12": {"Vzz_1e21_V_per_m2": 7.84, "asymmetry": 0.66, "isotope": "17O", "quadrupole_coupling_size_MHz": 4.86, "highest_NQR_line_MHz": 1.36}}}, "structure": {"cell": {"a": 20.011, "b": 7.049, "c": 6.536}, "sites": [["Pb", "2a", 0, 0.0963, 0], ["Pb", "4b", 0.0991, 0.4133, 0.4648], ["Pb", "4b", 0.1628, 0.891, 0.4275], ["Cu", "4b", 0.2491, 0.4897, 0.2015], ["H", "4b", 0.1324, 0.6301, 0.1182], ["H", "4b", 0.1371, 0.6683, 0.7849], ["H", "4b", 0.251, 0.2426, 0.4665], ["C", "2a", 0, 0.845, 0.4196], ["S", "2a", 0, 0.5706, 0.9653], ["S", "4b", 0.1629, 0.1244, 0.9544], ["O", "2a", 0, 0.0177, 0.3557], ["O", "2a", 0, 0.4426, 0.1499], ["O", "2a", 0, 0.4424, 0.7842], ["O", "4b", 0.0551, 0.757, 0.4535], ["O", "4b", 0.0599, 0.6939, 0.9667], ["O", "4b", 0.1156, 0.1825, 0.1201], ["O", "4b", 0.1241, 0.1043, 0.763], ["O", "4b", 0.1607, 0.6038, 0.2365], ["O", "4b", 0.1637, 0.6328, 0.6662], ["O", "4b", 0.1942, 0.9431, 1.0142], ["O", "4b", 0.2158, 0.2699, 0.9318], ["O", "4b", 0.2258, 0.3604, 0.4574]], "relaxed_in": "r²SCAN+U+rVV10 (U = 3 eV on Cu)", "starting_structure": "a measured one from the Crystallography Open Database"}, "ground_state": {"method": "r²SCAN+U+rVV10", "program": "dft", "energy_above_hull_meV_per_atom": 0, "magnetic_order": "antiferromagnetic"}, "notes_on_the_results": {"notes": ["Among the atoms of Cu, Vzz lies along 4 different directions.", "By Löwdin's projections, Cu's d orbitals hold 9.25 electrons, and dxy + dx²−y² − (dxz + dyz)/2 − dz² is −0.68, with z along the axis of Vzz. These counts move charge from anions to cations, so they compare only between sites with like neighbours, and to about 0.03 electron. A positive imbalance makes Vzz more positive, but uneven p orbitals, which aren't counted, often outweigh it.", "Where the asymmetry is near 1, Vzz's sign and axis say little.", "The remaining notes are on the crystal's structure and ground state.", "In rougher runs, whose k-points may differ, another magnetic order lies only 1.0 meV per Cu above the one that is given, and has a gap in r²SCAN+U+rVV10 that is about 0.3 eV narrower.", "The electrons with a U may settle in several states, and this is the lowest that a search found in this cell."]}, "run_times": {"this_property": ["r²SCAN+U+rVV10 single point with electric field gradients (76 atoms, 50 k-points, spin-polarised): 5.0 min on 16 vCPUs (AMD EPYC).", "r²SCAN+U+rVV10 single point (76 atoms, 50 k-points, spin-polarised): 17 min on 16 vCPUs (Intel Xeon).", "Together these used 6.0 vCPU-hours."]}}